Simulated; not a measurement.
{"formula": "Ba2CuZn3Sn4", "space_group": "P-4m2", "property": "plasma frequency and Fermi velocity", "method": {"name": "r²SCAN", "program": "The DFT code and BoltzTraP2 26.3.1", "known_error": "In our tests on 28 metals, its plasma frequencies missed the measured ones by 13% in the median and were mostly too high, most of all in the magnets Fe and FeSn, at 1.7 and 2.6 times the measured."}, "notes": ["BoltzTraP2 interpolated the bands from 9744 irreducible k-points. The sums over the Fermi surface are at 300 K, without spin–orbit coupling. The plasma frequency is Drude's, unscreened. All electrons are taken to have one mean free path λ, which isn't calculated. Correlations that make electrons heavier are left out."], "caution": "Some of these results are doubtful; see the notes after them.", "structure": {"cell": {"a": 4.724, "c": 11.214}, "sites": [["Ba", "2g", 0, 0.5, 0.2393], ["Cu", "1a", 0, 0, 0], ["Zn", "1b", 0.5, 0.5, 0], ["Zn", "2g", 0, 0.5, 0.6392], ["Sn", "1c", 0.5, 0.5, 0.5], ["Sn", "1d", 0, 0, 0.5], ["Sn", "2g", 0, 0.5, 0.879]], "relaxed_in": "r²SCAN", "starting_structure": "a calculated one from the Alexandria database"}, "values": {"plasma_frequency_eV": 3.68, "rms_fermi_velocity_1e5_m_per_s": 6.82, "resistivity_times_mean_free_path_1e-16_ohm_m2": 26.4, "lowest_plasma_frequency_eV": 2.92, "highest_plasma_frequency_eV": 4.01, "resistivity_times_mean_free_path_along_best_axis_1e-16_ohm_m2": 22.4, "resistivity_times_mean_free_path_along_worst_axis_1e-16_ohm_m2": 40.6}, "ground_state": {"method": "r²SCAN", "program": "dft", "energy_above_hull_meV_per_atom": 38, "magnetic_order": "none"}, "notes_on_the_results": {"notes": ["The plasma frequency is 4.01 eV in the ab plane and 2.92 along c, with a root mean square of 3.68. On their own k-mesh, these sums have 0.28 states per eV and atom at the Fermi level.", "The resistivity times λ is 22.4 × 10⁻¹⁶ Ω m² in the ab plane and 40.6 along c, with a harmonic mean of 26.4.", "These figures aren't quite converged: between the two densest k-meshes that were used, the lowest, the middle and the highest plasma frequency differ by 0.02, 0.21 and 0.21 eV, and their root mean square by 4%."]}, "run_times": {"this_property": ["r²SCAN single point with band energies (10 atoms, 196 k-points, bands at 40 k-points): 25 s on 4 vCPUs (AMD EPYC).", "r²SCAN single point with band energies, 17 runs (10 atoms, 196 k-points): from 15 s (bands at 92 k-points) to 82 s (bands at 1,948 k-points) on 16 vCPUs (AMD EPYC), summing to 14 min.", "BoltzTraP2, band interpolation and Boltzmann transport, 5 runs (10 atoms, 6 bands): from 5 s (40 irreducible k-points) to 16 s (1,350 irreducible k-points) on 4 vCPUs (AMD EPYC), summing to 48 s.", "BoltzTraP2, band interpolation and Boltzmann transport, 2 runs (10 atoms, 6 bands): 1.8 min (3,570 irreducible k-points) and 10 min (9,744 irreducible k-points) on 32 vCPUs (AMD EPYC).", "Together these used 10 vCPU-hours."]}}